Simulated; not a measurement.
{"formula": "Cr5Sb4", "space_group": "I4/m", "property": "Bader charges", "method": {"name": "r²SCAN, with Bader's analysis of the density", "program": "our DFT code", "known_error": "In our tests on over 100 crystals, our DFT code's and VASP's mean charges of an element differed by 0.01 e in the median, and by about 0.3 e at most, in perchlorates, where our DFT code's match a calculation with all the electrons."}, "notes": ["Sites are numbered by element in the order of the structure's list, and are given only where an element's atoms differ by 0.05 e or more.", "A Bader charge is not an oxidation state: in a salt it's usually smaller, and in an alloy it also counts how the atoms share the space.", "Our own script averages the atoms' charges, and gives any maximum of the density on a bond between two like atoms of a non-metal or metalloid to those atoms.", "Electrons between the atoms, as in an electride, count as an atom's unless the density has a maximum there.", "The values leave out spin–orbit coupling.", "The remaining notes are on the crystal's structure and ground state.", "r²SCAN puts the magnetic metals Cr, Fe and Co too low in energy beside many of their compounds, so one that has been made can seem unstable, most of all where that element is among its competing phases.", "r²SCAN can give a metal moments that are too large, or that the real one lacks, and can choose the wrong order.", "r²SCAN's large moments on Cr made several metals' volumes over 5% too large in our tests."], "structure": {"cell": {"a": 9.907, "c": 3.821}, "sites": [["Cr", "2a", 0, 0, 0], ["Cr", "8h", 0.3175, 0.3916, 0], ["Sb", "8h", 0.0651, 0.278, 0]], "relaxed_in": "r²SCAN", "starting_structure": "a guess, made by putting other elements into another crystal's structure, and relaxing or resizing it with learned potentials"}, "values": {"mean_charges_e": {"Cr": 0.58, "Sb": -0.72}, "charges_of_unlike_sites_e": {"Cr1": 0.41, "Cr2": 0.62}, "mean_basin_volumes_Å3": {"Cr": 13.4, "Sb": 30.1}}, "ground_state": {"method": "r²SCAN", "program": "our DFT code", "energy_above_hull_meV_per_atom": 124, "magnetic_order": "antiferromagnetic"}, "run_times": {"this_property": ["Our DFT code, r²SCAN single point with Bader charges (18 atoms, 324 k-points, spin-polarised): 1.7 min on 16 vCPUs (Intel Xeon)."]}}